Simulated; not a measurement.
{"formula": "Ca2CdIrO6", "space_group": "R-3", "property": "refractive index and optical absorption", "method": {"name": "r²SCAN by independent particles, moved to HSE06's gap, without excitons, local fields, phonons or spin–orbit coupling", "program": "dft", "known_error": "We have no test on magnets, and in our tests on 54 other crystals with direct gaps over 1.2 eV, it missed the refractive index measured below the gap by 3% on average."}, "notes": ["Spin–orbit coupling, which is left out, may change the gap and this spectrum.", "The onsets share the error of HSE06's gap. In our one test on a magnet of a 4d or 5d metal HSE06's gap was about 2 eV wider than the measured one, and in 44 magnetic insulators of 3d metals it missed by 0.7 eV on average.", "The remaining notes are on the crystal's structure and ground state.", "With spin–orbit coupling a gap in r²SCAN is usually too narrow, so it needn't be nearer the real one than the gap without.", "The magnetic orders were compared without spin–orbit coupling, which is strong on Ir, and can change which is lowest.", "r²SCAN can choose the wrong magnetic order, or give one to a crystal that really has none."], "caution": "Some of these results are doubtful; see the notes after them.", "values": {"refractive_index_at_long_wavelengths": 2.44, "electronic_permittivity": 5.95, "refractive_index_at_589_nm": 3.02, "refractive_index_at_589_nm_by_polarisation": {"across c": 3.01, "along c": 3.05}, "birefringence_at_long_wavelengths": 0.052, "birefringence_at_589_nm": 0.294, "abbe_number": null, "onset_of_direct_absorption_at_1_per_μm_eV": 2.12, "onset_above_band_gap_eV": 0.24, "onset_of_direct_absorption_at_10_per_μm_eV": 2.28, "direct_absorption_at_589_nm_per_μm": 0.63, "efficiency_of_an_ideal_solar_cell_0.5_μm_thick_by_direct_absorption_percent": 18.3}, "structure": {"cell": {"a": 5.752, "c": 13.482}, "sites": [["Ca", "6c", 0, 0, 0.2683], ["Cd", "3a", 0, 0, 0], ["Ir", "3b", 0, 0, 0.5], ["O", "18f", 0.0413, 0.2908, 0.5832]], "relaxed_in": "r²SCAN", "starting_structure": "a calculated one, made by putting other elements into a structure from the Materials Project or the Crystallography Open Database and relaxing it with the learned potential PET-OMat"}, "ground_state": {"method": "r²SCAN", "program": "dft", "energy_above_hull_meV_per_atom": 31, "magnetic_order": "antiferromagnetic", "kind_of_order_is_decided_in_this_method": false}, "notes_on_the_results": {"notes": ["Every transition is moved up by 1.14 eV, which makes the least direct gap 1.97 eV, as in HSE06. The band gap in HSE06 is 1.88 eV, and without phonons nothing is absorbed between the two.", "The transition across r²SCAN's least direct gap is forbidden or nearly so: its Kane energy 2|p|²/m is under 0.01 eV. No transition at that point up to 3.0 eV higher has a mean Kane energy of 1 eV.", "Some polarisation reaches 1 per μm at 2.10 eV, and at 2.18 eV all of them do, a spread of 0.08 eV. By axis, it is first reached at 2.12 eV across c and 2.13 eV along c.", "Up to 9 eV, the mean ε₂, smoothed by 0.1 eV, has peaks of 5.9 at 2.5 eV, 6.8 at 3.7 eV and 4.5 at 7.0 eV.", "Light of 589 nm lies above the direct gap, so the index there is the real part of a complex one, which we haven't tested and which can change fast with the wavelength. The mean index doesn't rise from 656 nm to 486, where it is 2.77 and 1.91, so it has no Abbe number.", "Sunlight (AM1.5G) offers 17.4 mA/cm² above the band gap of 1.88 eV, of which a film 500 nm thick on a mirror, with no reflection at its front, absorbs 12.6 by direct transitions. With only the radiative loss of a perfect absorber with that gap, a film's efficiency would be 18.3%. That is as uncertain as the absorption near the edge.", "The shift exceeds the gap that it corrects, so the strength of the absorption near the edge is uncertain. Where that absorption is strong, the index is uncertain too, even at long wavelengths. In a magnet one shift for all transitions is crude, and those within an ion's own shell, which colour many such crystals, are missing. Its magnetic order, with its orbitals, has less symmetry than the given structure, and so adds to any difference between polarisations. Domains, or warmth, would average that part out. If p, d or f levels of Ir form a band edge, spin–orbit coupling mixes them, which can brighten a weak or forbidden transition, though not one that parity forbids, and can shrink the spread between polarisations.", "The order of its spins splits polarisations that the given structure makes alike, so the spread of the onsets is unsure, and the birefringence may owe something to that order.", "The remaining notes are on the crystal's structure and ground state.", "The magnetic order is undecided, since the states that were compared may fill their orbitals differently.", "Without a U, the gap in r²SCAN of a compound with moments on an open d shell can be several times too narrow."]}, "run_times": {"this_property": ["HSE06 single point with band energies (20 atoms, 36 k-points, bands at 6 k-points, spin-polarised): 77 s on 16 vCPUs (Intel Xeon).", "r²SCAN single point with independent-particle optics (20 atoms, 150 k-points, 75-point k-mesh for the optics, 180 bands, k·p interpolation between the k-points, spin-polarised): 1.9 min on 16 vCPUs (Intel Xeon).", "r²SCAN single point with independent-particle optics (20 atoms, 150 k-points, 1 k-point for the optics, 56 empty bands, spin-polarised): 66 s on 16 vCPUs (AMD EPYC).", "Together these used 69 vCPU-minutes."]}}